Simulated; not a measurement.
{"formula": "LaPt10Bi", "space_group": "Pmmm", "property": "Bader charges", "method": {"name": "r²SCAN, with Bader's analysis of the density", "program": "our DFT code", "known_error": "In our tests on over 100 crystals, our DFT code's and VASP's mean charges of an element differed by 0.01 e in the median, and by about 0.3 e at most, in perchlorates, where our DFT code's match a calculation with all the electrons."}, "notes": ["Sites are numbered by element in the order of the structure's list, and are given only where an element's atoms differ by 0.05 e or more.", "A Bader charge is not an oxidation state: in a salt it's usually smaller, and in an alloy it also counts how the atoms share the space.", "Our own script averages the atoms' charges, and gives any maximum of the density on a bond between two like atoms of a non-metal or metalloid to those atoms.", "Electrons between the atoms, as in an electride, count as an atom's unless the density has a maximum there.", "The values leave out spin–orbit coupling."], "structure": {"cell": {"a": 4.442, "b": 5.375, "c": 9.298}, "sites": [["La", "1a", 0, 0, 0], ["Pt", "1d", 0.5, 0, 0.5], ["Pt", "1f", 0.5, 0.5, 0], ["Pt", "2q", 0, 0, 0.3379], ["Pt", "2r", 0, 0.5, 0.1735], ["Pt", "4v", 0.5, 0.2476, 0.2479], ["Bi", "1g", 0, 0.5, 0.5]], "relaxed_in": "r²SCAN", "starting_structure": "a calculated one from the Alexandria database"}, "values": {"mean_charges_e": {"La": 1.81, "Pt": -0.29, "Bi": 1.13}, "charges_of_unlike_sites_e": {"Pt1": -0.23, "Pt2": -0.31, "Pt3": -0.31, "Pt4": -0.35, "Pt5": -0.27}, "mean_basin_volumes_Å3": {"La": 19.8, "Pt": 18.1, "Bi": 21.5}}, "ground_state": {"method": "r²SCAN", "program": "our DFT code", "energy_above_hull_meV_per_atom": 48, "magnetic_order": "none"}, "run_times": {"this_property": ["Our DFT code, r²SCAN single point with Bader charges (12 atoms, 392 k-points): 71 s on 4 vCPUs (Intel Xeon)."]}}